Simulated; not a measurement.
{"formula": "TiNi3", "space_group": "P6_3/mmc", "property": "the elastic constants, and the bulk, shear and Young's moduli, in HSE06", "method": {"name": "small strains in HSE06, starting from the crystal as relaxed in HSE06", "program": "dft", "run_in": "HSE06", "as_run": ["The DFT code strained the relaxed crystal in HSE06. Its stresses are corrected for a coarse k-mesh by runs of r²SCAN. r²SCAN has next to no gap there, so a second coarse mesh checks that correction."], "in_general": "The crystal is relaxed in HSE06, with D3 dispersion if its ground state is in HSE06+D3 or has layers, chains or molecules, and strained slightly along each independent direction, in its magnetic order. Each cell's atoms are relaxed on a coarse k-mesh, and r²SCAN's change of stress on a fine one corrects for that, except in magnetic, correlated or nearly gapless insulators. The moduli are Hill's means at 0 K. The DFT code relaxes the crystal and each strained cell's atoms, and gives the stresses. Our own scripts combine them and fit the constants.", "caveats": ["Those differ slightly, which adds to the error of any difference between the runs, and can by itself fail a check."]}, "structure": {"cell": {"a": 5.037, "c": 8.245}, "sites": [["Ti", "2a", 0, 0, 0], ["Ti", "2c", "1/3", "2/3", 0.25], ["Ni", "6g", 0.5, 0, 0], ["Ni", "6h", 0.8287, 0.6574, 0.25]], "relaxed_in": "HSE06", "starting_structure": "a measured one from the Crystallography Open Database"}, "values": {"bulk_modulus_in_HSE06_in_GPa": 213, "shear_modulus_in_HSE06_in_GPa": 108, "Young's_modulus_in_HSE06_in_GPa": 277}, "notes_on_the_results": {"notes": ["The DFT code strained the relaxed crystal in HSE06. Its stresses are corrected for a coarse k-mesh by runs of r²SCAN. r²SCAN has next to no gap there, so a second coarse mesh checks that correction.", "Elastic constants in GPa (atoms relaxed under strains of about 2%, x along a and y in the plane of a and b): C₁₁ = 372, C₁₂ = 142, C₁₃ = 126, C₃₃ = 389, C₄₄ = 91.8.", "A polycrystal, by Hill's mean: bulk modulus 213 GPa, shear modulus 108 GPa, Young's modulus 277 GPa, Poisson's ratio 0.28.", "With 48 k-points on the coarse mesh in place of 32, the bulk and shear moduli are 213 and 109 GPa, and single strains' stiffnesses move by up to 2%.", "Held at HSE06's lattice and not its own, and with its atoms relaxed, r²SCAN gives a bulk modulus of 220 GPa and a shear modulus of 109 GPa."], "on_the_method": {"caveats": ["With 48 k-points on the coarse mesh in place of 32, the bulk and shear moduli are 213 and 109 GPa, and single strains' stiffnesses move by up to 2%."]}}, "run_times": {"this_calculation": ["r²SCAN relaxation in a fixed cell for the elastic constants, 5 runs (16 atoms, 1,008 k-points): from 34 s (3 steps) to 7.9 min (4 steps) on 16 vCPUs, summing to 12 min.", "HSE06 relaxation in a fixed cell for the elastic constants, 4 runs (16 atoms, 32 k-points): from 92 s (3 steps) to 5.7 min (5 steps) on 16 vCPUs (Intel Xeon), summing to 13 min.", "r²SCAN single point for the elastic constants, 8 runs (16 atoms): from 6 s (32 k-points) to 10 s (48 k-points) on 4 vCPUs, summing to 65 s.", "r²SCAN single point for the elastic constants, 4 runs (16 atoms, 1,008 k-points): 19 to 92 s each on 16 vCPUs (Intel Xeon), summing to 3.8 min.", "HSE06 single point for the elastic constants, 4 runs (16 atoms, 48 k-points): 36 s to 2.5 min each on 16 vCPUs, summing to 5.1 min.", "Together these used 9.1 vCPU-hours."]}}